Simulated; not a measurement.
{"film": "amorphous In–Ga oxide (In:Ga = 1:2)", "defect": "one added Cl", "series": "Added Cl atoms in amorphous In–Ga oxide (In:Ga = 1:2), from site to site", "method": "Plane-wave PAW DFT in our DFT code, at the one k-point (¼, ¼, ¼) and at the film's own fixed lattice. r²SCAN found the structures, with the middle of a smooth cutoff at 330 eV in the searches and then at 540 eV. HSE06, DD-PBE0 and HISS are single points at those structures, at 510 eV. DD-PBE0 has 1/ε∞ = 0.284 of exact exchange, by the film's calculated ε∞, and HISS is a double range-separated hybrid. An even number of electrons was relaxed without spin, and then tested for a lower magnetic state in r²SCAN, but not in the hybrids. \"HSE06, relaxed\" is no single point, but has each structure converged again in HSE06. At each charge DFT relaxed starting structures about the site. Where a first round of those gave a form of the wanted sort, with an even number of electrons, a learned potential proposed more. The lowest form of that sort was taken, which needn't be the lowest in the cell. Where hops were searched, it then settled, step by step, into any lower minimum that it reaches with its charge kept, either over less than 0.2 eV or, if that minimum is no hop away, by a way no higher than its lowest hop. The film wasn't annealed about it. Only the ion Cl⁻ was searched, between the film's atoms or in the place of an O that it pushes out. The first starts lay within about 3.5 Å of the chosen O, and were followed wherever they relaxed to. A formation energy has the Fermi level at the same method's conduction edge, counts Cl from ½Cl₂ at rest, and has Kumagai and Oba's correction for a charge's images. The edges are from a 2×2×2 mesh through Γ. Electrons that spread over more than a quarter of the atoms are the band's, and give no value. Atoms' charges and spins, lengths and harmonic wavenumbers are r²SCAN's, the last with all but the defect's own atoms held. A free energy adds the ideal gases, those atoms' modes and an O₂'s spin states, less the chosen O's three modes for each O of the film that those atoms include or replace, and no other change in the film's vibrations or edges. To see whether the glass itself had relaxed, each of r²SCAN's forms was undone and relaxed, which can miss a gain. A form one hop away wasn't, and may include one. It's the end of a hop that was recorded, and others may end lower. In, Ga and Zn count as bonded to O, F or N within 2.65, 2.35 and 2.5 Å, and to Cl within 0.35 more. Two anions are bonded within 2.1 Å, or 2.3 with Cl. A metal's count of O leaves out an added O₂. Its bond to O is broken or made if it passes that length by 0.15 Å on both sides. Coordinates are in Å from the middle of the defect's anions, or from the O that has most of a lone hole, as are a form's distances to the chosen site and to other forms. The film's change leaves out any atom that is added or taken out, with its bonds.", "film's_making": "The film is modelled by 8 cubic, periodic and stoichiometric cells of 180 atoms, with no surface and no hydrogen of their own. A learned potential cooled each from a melt, at 10 K/ps from 1,900 to 700 K, at no pressure. r²SCAN relaxed the cells to zero pressure, though a cube keeps a shear stress of about 1 GPa, and aged them: it put a vacancy (neutral, and +2) or a proton at each O, or a hydride beside each metal atom, relaxed, undid that and relaxed again, and kept any form that was over 0.04 eV lower with no O–O or metal–metal bond. A wider search can still find lower ones. A sputtered or ALD film isn't made so, and its structure may differ.", "known_errors": "At 30 sites of ten such defects in three compositions, r²SCAN's search was repeated with up to twice the starts and other random shakes. Of their 55 forms, 51 kept their energy within 0.05 eV. The other four differed by 0.3 to 0.5 eV (20 to 35% of r²SCAN's mean gap), two each way, so a search can miss a lower form. In cells four times as large, relaxed again in r²SCAN at the lower cutoff and with no new search, 55 formation energies moved by 0.13 eV, and 39 levels by 0.12 (root mean squares; both about 9% of that gap). Those of charged added O, of two holes and of two trapped electrons moved by up to 0.5. At the same structures, 16 r²SCAN levels differed in VASP by 0.04 eV, and 47 formation energies by 0.08 (root mean squares; 3 and 6% of that gap).", "lab_check": "No energy or level of this defect in an amorphous film was compared with a measurement, so those and their trends with composition are unchecked. In crystals, the enthalpies of making ZnCl₂, GaCl₃ and InCl₃ from their metals' oxides and Cl₂, with O₂ given off, were compared with measured ones, at 298 K and with r²SCAN's harmonic modes. HSE06's were 0.06 eV off for each Cl (a root mean square; 25% of these small enthalpies), within our bar of 0.2 eV, r²SCAN's 28%, DD-PBE0's 24% and HISS's 9%. HSE06's changes between metals were off by 12% of the measured changes, within our bar of 50%. None has dispersion, which would lower these open crystals, so errors may cancel there. HSE06's gap of amorphous InGaZnO₄ is 21% under measured ones, and DD-PBE0's and HISS's are 8 to 9% over.", "cell": {"atoms": "In24 Ga48 O108", "side_Å": 13.11, "film's_density_g/cm³": 5.82}, "site": "cell 7, site 105, an O that was chosen at random, apart from its cell's others", "cell's_gap_eV": {"r²SCAN": 1.77, "HSE06": 2.87, "DD-PBE0": 3.91, "HISS": 3.87, "HSE06, relaxed": 2.91}, "calculated_static_permittivity_in_the_correction": 12.8, "charges": [{"charge": "−1", "starting_structures": "45", "it_is": "a chloride ion", "its_anions": [{"atom": "Cl", "its_metals_(and_how_many_O_each_has)": "Ga at 2.18 Å (3 O)", "Bader_charge_e": -0.64}], "from_the_chosen_site_Å": 3.3, "film's_change": {"furthest_move": "O by 1.66 Å", "move_over_0.5_Å": "7 O and 1 Ga", "bonds_broken": "2 In–O and 3 Ga–O", "bonds_made": "1 In–O and 2 Ga–O"}, "atoms_within_3.5_Å_xyz": "Cl 0.00 0.00 0.00; Ga -0.04 0.23 -2.16; Ga 0.90 0.73 2.50; O -0.92 1.34 2.33; O 0.62 -1.18 2.67; O 1.32 2.31 1.50; O -2.49 -1.79 0.23; O -1.72 -0.33 -2.56; O 1.50 -0.58 -2.68; In -0.72 2.92 0.89; Ga 2.01 -1.85 1.62; O 2.70 -0.12 1.81; O -1.28 2.72 -1.29; Ga -3.00 -0.79 -1.25; O 2.21 -2.52 -0.19; Ga 2.76 -1.26 -1.58", "its_own_atoms'_wavenumbers_cm⁻¹": [348, 134, 121], "formation_energy_eV": {"r²SCAN": -0.79, "HSE06": -0.64, "DD-PBE0": -1.14, "HISS": -1.29, "HSE06, relaxed": -0.67}, "of_which_the_images'_correction_in_r²SCAN_eV": 0.04, "to_add_for_a_free_energy_eV": {"against": "1 bar of Cl₂"}}], "notes": ["At charge −1, this is the form into which it settled while its hops were searched, 0.09 eV under the first search's lowest in r²SCAN.", "At charge −1, the film doesn't go back once the defect is undone, but in r²SCAN stays 0.08 eV over where it began."], "note_on_the_runs": "A run of rough relaxations has up to four, with the time of all and the steps of the longest.", "run_times": ["rough r²SCAN relaxations of a search, in our DFT code, 15 runs (180 to 181 atoms): 126 to 1,730 s each on 4 vCPUs (AMD EPYC, AMD EPYC 9755, Intel Xeon).", "relaxations with a learned potential, and not DFT (181 atoms): 8 s on one shared H100.", "r²SCAN relaxation and single point, in our DFT code, 3 runs (180 to 181 atoms): 208 to 396 s each on 8 vCPUs (AMD EPYC, AMD EPYC 9755, Intel Xeon).", "single points in HSE06, DD-PBE0, HISS, with the search for lower states, in our DFT code, 2 runs (181 atoms): 41 to 45 s each on one H100.", "HSE06 relaxation and single point, in our DFT code, 2 runs (181 atoms): 29 to 38 s each on one H100.", "r²SCAN force constants by finite differences, in our DFT code, 3 runs (180 to 181 atoms): 296 to 553 s each on 8 vCPUs (AMD EPYC, AMD EPYC 9755, Intel Xeon).", "the molecule Cl₂ in each method, with its modes, in our DFT code (2 atoms): 572 s on 8 vCPUs (Intel Xeon).", "rough r²SCAN relaxations of a search, in our DFT code (180 atoms): 8 s on one H200.", "r²SCAN relaxation and single point, in our DFT code (180 atoms): 14 s on one H200.", "single points in HSE06, DD-PBE0, HISS, with the search for lower states, in our DFT code (180 atoms): 48 s on one H200.", "HSE06 relaxation and single point, in our DFT code (180 atoms): 20 s on one H200.", "single points in r²SCAN, HSE06, DD-PBE0, HISS, with the search for lower states, in our DFT code (180 atoms): 136 s on one H200.", "single points in HSE06, with the search for lower states, in our DFT code (180 atoms): 41 s on one H200."]}